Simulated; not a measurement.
{"fragment": "CH2N", "formula": "CH2N", "face": "TaSi₂(10-12)", "about": "Part of a network of reactions for the thermal atomic layer deposition of TaSi2 on itself. The slab was cut from the crystal at rev-vdW-DF2's lattice (a = 4.800, c = 6.586 Å), and is 7.6 Å thick, with its lowest 52% of atoms held and Si outermost. In rev-vdW-DF2 it had the lowest surface energy of 24 endings of 6 low-index faces that aren't polar, each in its smallest cell, at chemical potentials midway between those of the film's equilibria with its two neighbouring solids. In rev-vdW-DF2's tests of this slab with Cl, CO and an adatom, a finer k-mesh than the energies' moved an energy of adsorption by up to 0.009 eV (0.6%), a wider cell (where the site was the same) by 0.01 eV (0.7%), and more held layers by 0.06 eV (3.8%), where the percentages are of those energies' mean size.", "method": "Plane-wave PAW DFT. rev-vdW-DF2 made the structures and vibrations, from starts that learned potentials proposed, and r²SCAN+rVV10, optB88-vdW and RPBE are single points on those structures. optB88-vdW is close kin to rev-vdW-DF2, so their agreement shows little, and RPBE has no dispersion, so it binds large fragments too weakly. A star marks what is adsorbed. Each fragment is alone in its cell on a clean face, where a film that grows is crowded and rough. Energies are electronic, with no zero-point energy unless they say so. The slab is Ta27Si60, with its lowest 45 atoms held, in a cell of 1.53 nm² by 22.5 Å, with a dipole correction. Its k-mesh is 2×2 shifted for structures and 3×3 shifted for energies, which are extrapolated from a Gaussian smearing of 0.2 eV. Each energy had a search for lower electronic states. rev-vdW-DF2's also tested for a magnet, and the other methods have spin only where it found one. Free molecules and solids were relaxed in rev-vdW-DF2 too, in cells and meshes of their own, and each method has one cutoff for them and the slab. Atoms count as bonded within 1.22 times the sum of their covalent radii plus 0.1 Å, and hollows of different stacking aren't told apart. Wavenumbers are with the slab held still, so by the reduced mass the stretch of a bond to one of its atoms is too low, by up to about half where that atom is much the lighter.", "search": "The learned potential PET-MAD relaxed 40 starts, which were made by docking it at random sites. It then tried 16 changes to the lowest. Another learned potential relaxed 96 more starts. DFT relaxed 4 of the proposed structures.", "known_errors": ["Against 9 binding energies of H, O and small molecules on Ru, Rh and Ir, derived from measurements, the mean absolute error was 0.33 eV (29% of the mean size) in rev-vdW-DF2, 0.49 (43%) in r²SCAN+rVV10, 0.33 (29%) in optB88-vdW and 0.29 (25%) in RPBE. In rev-vdW-DF2, all of them were too strong. RPBE's error is mostly that of NH₃ and two alkanes, which it binds too weakly or not at all. In rev-vdW-DF2, 7 differences between them of over 0.2 eV (0.61 on average) were 25% off, and 100% had the right sign. So rev-vdW-DF2 missed our pass mark (0.2 eV and 25%, with differences under 50% off and 85% right in sign). Trends between faces are barely tested. No measured case had a halogen, a precursor or a large ligand, or was on Mo or a compound.", "A random 75 early fragments were searched again, about three times as hard and from another seed. In rev-vdW-DF2 that found a state over 0.1 eV lower (3% of a mean formation energy) in 6 of them, by at most 0.8 eV. The larger ones among them had had about 50 to 65 starts on PET-MAD, where later ones have 112."], "first_starts_that_became_something_else_on_PET-MAD": {"HCN* + H*": 3}, "formation_energy_eV": {"reaction": "CH4(g) + NH3(g) → CH2N* + 2.5 H2(g)", "rev-vdW-DF2": 0.49, "r²SCAN+rVV10": 0.71, "optB88-vdW": 0.41, "RPBE": 1.41, "range": "1.00 eV, 132% of their mean size (0.30 eV without RPBE)", "signs": "agree"}, "in_rev-vdW-DF2": {"bonded": "C to 1 Ta; N to 1 Si and 2 Ta", "bonds_to_the_slab_Å": {"C1–Ta(s)": [2.35], "N4–Si(s)": [1.81], "N4–Ta(s)": [2.18, 2.21]}, "own_bonds_Å": {"C1–H2": 1.1, "C1–H3": 1.1, "C1–N4": 1.4}, "bader_charge_e": -1.39, "bader_charges_e": {"C1": 0.17, "H2": 0.03, "H3": 0.04, "N4": -1.62}, "work_function_eV": {"clean": 4.94, "with_it": 4.73}, "d_band_centre_of_the_bonded_atoms_when_clean_eV": 0.59, "largest_move_of_a_slab_atom_Å": 0.82, "wavenumbers_cm-1": "180 302 347 371 507 661 895 1113 1179 1420 2964 3050", "poses_and_their_eV_above_it_on_the_structures_mesh": [["C to 1 Ta; N to 1 Si and 2 Ta", 0.0], ["C to 1 Si; N to 2 Ta", 0.09], ["C to 1 Si; N to 2 Si and 1 Ta", 0.17], ["C to 1 Ta; N to 1 Si and 2 Ta", 0.23]], "structure_Å": "C1 0.00 0.00 0.90; H2 -0.14 1.04 1.23; H3 0.34 -0.70 1.67; N4 -0.92 -0.48 -0.03; Ta(s) 0.98 -0.53 -1.17; Ta(s) -2.02 0.60 -1.58; Si(s) -2.15 -1.81 -0.11"}, "notes_on_the_results": {"doubts": ["It moves an atom of the slab by 0.82 Å, so it doesn't simply lie on the face as that was cut."]}, "run_times": ["a search for a fragment's poses with the learned potential PET-MAD (91 atoms): 349 s on 16 vCPUs (Intel Xeon).", "relaxations with a learned potential, and not DFT (91 atoms): 27 s on one shared H100.", "rev-vdW-DF2 relaxation of a slab, 5 runs (87 to 91 atoms): 36 to 654 s each on 16 vCPUs (AMD EPYC, Intel Xeon).", "rev-vdW-DF2 single point on a slab, with a search for lower electronic states, 4 runs (87 to 91 atoms): 24 to 358 s each on 16 vCPUs (AMD EPYC).", "r²SCAN+rVV10 single point on a slab, with a search for lower electronic states, 2 runs (87 to 91 atoms): 109 to 206 s each on 16 vCPUs (AMD EPYC).", "optB88-vdW single point on a slab, with a search for lower electronic states, 2 runs (87 to 91 atoms): 45 to 57 s each on 16 vCPUs (AMD EPYC).", "RPBE single point on a slab, with a search for lower electronic states, 2 runs (87 to 91 atoms): 39 to 41 s each on 16 vCPUs (AMD EPYC).", "rev-vdW-DF2 force constants of an adsorbate by finite differences in the DFT code (91 atoms): 461 s on 16 vCPUs (AMD EPYC)."]}